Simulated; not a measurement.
{"formula": "HoMoO4Br", "space_group": "P-1", "property": "effective masses", "method": {"name": "r²SCAN without spin–orbit coupling or phonons, as the bare bands' conductivity masses, averaged over each edge's carriers at 300 K", "program": "Our DFT code and BoltzTraP2 26.3.1", "known_error": "We have no test with 4f electrons in the core, and in our tests against HSE06 with spin–orbit coupling, r²SCAN's mean masses were 8% off for the electrons of 12 semiconductors and 13% off for the holes of nine, which were mostly too light."}, "notes": ["A carrier's mass is the harmonic mean over directions.", "The distance to the next band is the least at one k-point, among the states within 0.1 eV of the edge.", "Real 4f levels, which are left out, can lie within the gap, and then take the place of a band edge.", "Values are capped at 50 mₑ. A heavier mass is only rough, and the interpolation's noise can make it far too light.", "Coordinates of k are in the reciprocal axes of the conventional cell.", "The remaining notes are on the crystal's structure and ground state.", "Ho is calculated as trivalent, with its 4f electrons held in the core, so their moment and levels are left out. Its PAW file is pslibrary's, regenerated with an added f projector that was set by agreement with VASP.", "The gap in r²SCAN is usually too narrow, but the 4f levels that are left out, above all Pr's and Tb's, can really lie inside a wide gap, and make the real one narrower still."], "caution": "The crystal's structure or ground state is in some doubt; see the notes after the results.", "values": {"electron_mass_mₑ": 1.9, "electron_masses_by_direction_mₑ": {"at 9° from [1−11]": 1.6, "at 16° from [110]": 2.0, "at 11° from [1−1−1]": 2.3}, "electron_density_of_states_mass_mₑ": 1.8, "effective_density_of_conduction_states_at_300_K_per_cm3": 6.1e+19, "conduction_bottom_at": "zone-boundary point k = (0.5, 0, −0.5)", "distance_to_the_next_conduction_band_eV": 0.13, "hole_mass_mₑ": 1.2, "hole_masses_by_direction_mₑ": {"along a": 0.38, "at 6° from b": "over 50", "at 3° from the normal to the ab plane": "over 50"}, "hole_density_of_states_mass_mₑ": 5.7, "effective_density_of_valence_states_at_300_K_per_cm3": 3.5e+20, "valence_top_at": "zone-boundary point k = (0, 0.5, −0.5)", "distance_to_the_next_valence_band_eV": 0.54}, "structure": {"cell": {"a": 6.91, "b": 7.196, "c": 10.786, "alpha": 102.96, "beta": 107.88, "gamma": 94.94}, "sites": [["Ho", "2i", 0.1207, 0.337, 0.2339], ["Ho", "2i", 0.1641, 0.1033, 0.7317], ["Mo", "2i", 0.2258, 0.8166, 0.1335], ["Mo", "2i", 0.2714, 0.5864, 0.6264], ["O", "2i", 0.0913, 0.0103, 0.183], ["O", "2i", 0.1439, 0.6321, 0.1988], ["O", "2i", 0.1562, 0.7801, 0.7024], ["O", "2i", 0.1566, 0.7356, 0.9581], ["O", "2i", 0.1669, 0.5045, 0.449], ["O", "2i", 0.2276, 0.3966, 0.6972], ["O", "2i", 0.4632, 0.3458, 0.3318], ["O", "2i", 0.5068, 0.112, 0.7956], ["Br", "2i", 0.2371, -0.0046, 0.4784], ["Br", "2i", 0.3141, 0.2817, 0.0178]], "relaxed_in": "r²SCAN", "starting_structure": "a calculated one from the Materials Project"}, "ground_state": {"method": "r²SCAN", "program": "our DFT code", "energy_above_hull_meV_per_atom": 0, "magnetic_order_without_4f_moments": "none"}, "notes_on_the_results": {"notes": ["Holes, whose edge lies at the zone-boundary point k = (0, 0.5, −0.5): 0.38 mₑ along a, 580 at 6° from b and 2500 at 3° from the normal to the ab plane, with a harmonic mean of 1.15. Their density-of-states mass, with all bands and valleys, is 5.74 mₑ. At the edge's own wavevector, the next band lies 0.67 eV lower. Among the states within 0.1 eV of the edge, that vertical distance falls to about 0.54 eV.", "The remaining notes are on the crystal's structure and ground state.", "Learned potentials relaxed some other structures of this formula and put them higher, and DFT didn't calculate them, so one may still be lower."]}, "run_times": {"this_property": ["Our DFT code, r²SCAN single point with band energies, 5 runs (28 atoms, 24 k-points): from 21 s (bands at 62 k-points) to 59 s (bands at 320 k-points) on 16 vCPUs (AMD EPYC), summing to 3.7 min.", "BoltzTraP2, band interpolation and Boltzmann transport (28 atoms, 6 bands, 588 irreducible k-points): 6 s on 4 vCPUs (AMD EPYC).", "Together these used 60 vCPU-minutes."]}}